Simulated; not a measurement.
{"formula": "Dy3CoAlS7", "space_group": "P6_3", "property": "a calculation that gave no result", "of": {"calculation": "the dielectric response"}, "method": {"name": "the dielectric response, for the crystal as relaxed in r²SCAN", "program": "our DFT code"}, "notes": ["Perturbation theory here doesn't take r²SCAN with spin. So this calculation moves atoms for the vibrations and the Born charges, and takes the electronic permittivity from HSE06, or failing that from PBEsol. It also repeats the whole in PBEsol, for comparison.", "The remaining notes are on the crystal's structure and ground state.", "Dy is calculated as trivalent, with its 4f electrons held in the core, so their moment and levels are left out. Its PAW file is pslibrary's, regenerated with an added f projector that was set by agreement with VASP.", "r²SCAN can choose the wrong magnetic order, or give one to a crystal that really has none."], "caution": "The crystal's structure or ground state is in some doubt; see the notes after the results.", "structure": {"cell": {"a": 9.568, "c": 6.14}, "sites": [["Dy", "6c", 0.1558, 0.3776, 0], ["Co", "2a", 0, 0, 0.3279], ["Al", "2b", "1/3", "2/3", 0.4256], ["S", "2b", "1/3", "2/3", 0.7885], ["S", "6c", 0.0902, 0.5683, 0.2709], ["S", "6c", 0.1026, 0.2358, 0.5924]], "relaxed_in": "r²SCAN", "starting_structure": "a calculated one from the Materials Project"}, "ground_state": {"method": "r²SCAN", "program": "our DFT code", "energy_above_hull_meV_per_atom": 27, "magnetic_order_without_4f_moments": "antiferromagnetic", "kind_of_order_is_decided_in_this_method": false}, "notes_on_the_results": {"notes": ["It was stopped before it finished.", "The remaining notes are on the crystal's structure and ground state.", "In its magnetic order, a distortion shifts atoms by up to 0.02 Å, which is averaged out in the structure that is given.", "Without a U, the gap in r²SCAN of a compound with moments on an open d shell can be several times too narrow."]}, "run_times": {"this_calculation": ["Our DFT code, r²SCAN finite-difference Γ-point phonons with their ground state, unfinished (48 atoms, 40 k-points, spin-polarised): 8.4 h on 16 vCPUs (Intel Xeon)."]}}